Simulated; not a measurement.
{"formula": "PtS2", "space_group": "P-3m1", "property": "relaxed structure and ground state", "method": {"name": "B3LYP", "program": "dft", "in_general": "The crystal is relaxed with density functional theory in a plane-wave PAW code, using B3LYP, a hybrid functional that was fitted to molecules, with a fifth of exact exchange, with spin. DFT starts from a learned potential's guess (PET-MAD or PET-OMat) where that lies near the starting structure, and from the starting structure too where the guess goes far. A few collinear magnetic orders are tried wherever a moment survives, and the relaxation keeps the starting symmetry unless such an order lowers it. All this is at 0 K, for perfectly ordered crystals, without zero-point energy, spin–orbit coupling, a Hubbard U or long-range dispersion forces. Here r²SCAN relaxes each crystal first and searches its magnetic orders. B3LYP then relaxes it again on a coarser k-mesh, and its energy is corrected to the usual mesh by the change that r²SCAN shows between the two. In HSE06, where we tested it, that leaves an error of about 2 meV per atom in an insulator, and up to 20 in a metal. Where both functionals give a crystal no moments and a gap of over 0.15 eV, and r²SCAN shows that the coarser mesh displaces its structure, that is corrected in the same way."}, "caution": "Some of these results are doubtful; see the notes after them.", "structure": {"cell": {"a": 3.584, "c": 9.375}, "sites": [["Pt", "1a", 0, 0, 0], ["S", "2d", "1/3", "2/3", 0.1324]], "relaxed_in": "B3LYP", "starting_structure": "a measured one from the Crystallography Open Database", "before_relaxation": {"space_group": "P-3m1", "cell": {"a": 3.537, "c": 5.019}, "sites": [["Pt", "1a", 0, 0, 0], ["S", "2d", "1/3", "2/3", 0.25]]}}, "values": {"volume_Å3_per_atom": 34.76, "density_g_per_cm3": 4.13, "formation_energy_eV_per_atom": -0.431, "band_gap_eV": 2.93, "least_direct_gap_eV": 3.06, "magnetic_order": "none"}, "measured": ["The calculation began from the structure of COD 1541044 (Zeitschrift für Physikalische Chemie, Abteilung B: Chemie der Elementarprozesse, Aufbau der Materie 2, 349, 1929)."], "notes_on_the_results": {"notes": ["Relaxed PtS₂: space group P-3m1, 3 atoms in the primitive cell, 34.76 Å³ per atom, 4.13 g/cm³", "Neighbours: Pt has 6 S at 2.41 Å [PtS₆ octahedron, angles 84 to 96°]. S has 3 Pt at 2.41 Å. The shortest Pt–Pt distance is 3.58 Å.", "The strongest bonds, judged by their lengths, form layers, and the shortest contact between those is S–S at 7.20 Å.", "Formation energy: −0.431 eV per atom, from fcc Pt (space group Fm-3m, ferromagnetic in the lowest state that our search found in B3LYP, unlike the real metal) and orthorhombic S₈ (space group Fddd).", "Magnetism: no moments.", "r²SCAN had relaxed the crystal to 20.41 Å³ per atom.", "Band gap (B3LYP): 2.93 eV, indirect, from a point near k = (0.17, 0.17, 0) to a point near k = (0, 0.24, 0.34). The least direct gap is 3.06 eV, at a point near k = (0, 0.22, 0.28). On this structure r²SCAN's gap is 1.96 eV, and its least direct gap is 2.09 eV. Here k is in the reciprocal axes of the conventional cell."], "on_the_method": {"caveats": ["Its layers, chains or molecules are all but unbound in this functional, so its volume probably depends on where the relaxation stopped."]}}, "run_times": {"this_calculation": ["r²SCAN single point, 3 runs (3 atoms): from 4 s (54 k-points) to 6 s (240 k-points, spin-polarised) on 4 vCPUs (Intel Xeon), summing to 15 s.", "r²SCAN relaxation, 2 runs (3 atoms): 17 s (240 k-points, 9 steps) and 24 s (756 k-points, 5 steps) on 4 vCPUs (Intel Xeon).", "B3LYP relaxation, 2 runs (3 atoms): 15 s (54 k-points, 2 steps) and 8.2 min (108 k-points, 28 steps) on 16 vCPUs (Intel Xeon).", "r²SCAN single point with band energies, 2 runs (3 atoms, 144 k-points): 7 s (bands at 20 k-points) and 13 s (bands at 71 k-points) on 4 vCPUs (Intel Xeon).", "B3LYP single point with band energies (3 atoms, 144 k-points, bands at 4 k-points): 18 s on 16 vCPUs (Intel Xeon).", "Together these used 2.4 vCPU-hours."]}}